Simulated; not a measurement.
{"material": "amorphous Sn₄₂In₃₇Zn₂₁ oxide", "nominal_atomic_percent": {"In": 14.2, "O": 61.61, "Sn": 16.12, "Zn": 8.06}, "how_its_cells_were_made": "The learned potential PET-MAD-S 1.6 cooled 6 melts of about 99 atoms (starting temperature 3400 to 3700 K) at 75 to 230 K/ps, with its pressure corrected to DFT's, to 45% of their starting temperature, and then to 300 K in a few ps. VASP, in r²SCAN+rVV10 without spin, then relaxed each glass's atoms and volume at 0 K. Springs kept the hot anions from pairing. So fast a quench leaves more disorder than a real glass has, and the composition may really crystallise or unmix.", "cell": "Number 1 of 6. One cell's values scatter about the glass's.", "atoms_in_the_cell": {"In": 14, "O": 61, "Sn": 16, "Zn": 8}, "structure": {"method": "A learned potential's quench, last relaxed in r²SCAN+rVV10 by our DFT code.", "cubic_cell_side_angstrom": 10.842, "positions_angstrom": {"In": [[9.24, 0.57, 1.04], [2.12, 6.14, 10.06], [9.15, 4.16, 7.05], [4.98, 6.23, 1.32], [6.42, 2.97, 1.89], [1.59, 8.71, 7.45], [1.75, 0.39, 3.78], [4.2, 3.64, 9.68], [2.84, 0.99, 8.27], [8.29, 7.67, 1.53], [4.33, 6.46, 7.44], [8.7, 5.1, 3.97], [1.56, 6.33, 5.16], [9.43, 2.08, 3.81]], "O": [[2.91, 4.77, 4.67], [4.59, 4.11, 2.41], [8.73, 5.87, 8.59], [3.42, 0.1, 5.06], [10.49, 0.43, 2.73], [8.12, 9.71, 2.4], [2.69, 10.41, 10.31], [10.74, 5.79, 3.87], [7.79, 1.44, 2.42], [0.3, 7.71, 6.09], [6.44, 0.44, 4.96], [9.87, 2.33, 10.79], [5.14, 1.08, 2.32], [9.23, 0.02, 7.68], [1.18, 4.69, 1.57], [8.09, 0.37, 10.07], [6.82, 6.06, 0.47], [6.35, 0.09, 7.76], [9.03, 0.38, 5.14], [0.41, 4.98, 6.74], [0.56, 10.04, 5.03], [5.47, 7.69, 8.84], [5.93, 8.79, 5.97], [1.12, 7.48, 0.45], [8.21, 8.06, 10.34], [4.16, 8.07, 0.66], [0.45, 1.94, 4.9], [5.6, 6.04, 5.75], [10.47, 2.49, 7.66], [2.55, 10.17, 2.1], [3.47, 2.3, 0.54], [2.37, 2.44, 6.76], [9.36, 3.67, 2.38], [2.14, 2.65, 9.4], [4.82, 6.56, 3.34], [5.72, 5.05, 8.53], [5.29, 10.65, 10.49], [8.47, 5.9, 5.97], [10.51, 8.1, 8.6], [7.68, 6.88, 3.31], [3.7, 9.94, 7.88], [3.06, 7.64, 6.2], [10.2, 8.32, 2.46], [9.72, 6.05, 0.94], [8.54, 8.69, 5.23], [5.44, 9.04, 3.17], [2.97, 5.05, 8.36], [5.17, 3.18, 5.66], [2.74, 7.75, 8.96], [1.11, 10.72, 7.71], [4.78, 2.12, 8.41], [0.35, 4.89, 9.75], [6.13, 2.78, 10.7], [10.36, 10.06, 10.74], [6.78, 4.27, 3.47], [7.67, 2.78, 8.19], [2.12, 7.36, 3.27], [7.99, 8.56, 7.78], [8.75, 3.38, 5.21], [2.43, 2.29, 3.21], [3.54, 5.05, 0.29]], "Sn": [[4.96, 4.7, 4.36], [10.29, 4.1, 0.68], [6.22, 7.56, 4.46], [0.55, 6.72, 2.24], [10.71, 0.75, 6.42], [9.13, 9.53, 9.24], [6.99, 6.52, 9.36], [9.35, 7.4, 6.83], [1.35, 3.74, 7.96], [4.19, 9.04, 9.66], [9.77, 9.64, 3.89], [3.82, 0.42, 0.95], [7.5, 10.17, 6.38], [2.8, 3.6, 1.82], [6.39, 1.26, 9.33], [6.52, 10.73, 3.08]], "Zn": [[4.11, 9.44, 6.01], [9.24, 1.83, 9.0], [6.09, 3.46, 7.29], [1.26, 9.44, 0.42], [10.1, 6.65, 9.87], [4.73, 1.39, 5.35], [3.57, 8.46, 2.62], [2.04, 3.1, 5.0]]}}, "density": {"method": "The volume that VASP's r²SCAN+rVV10 gave after the learned potential's quench.", "known_error": "It was 4% from the measured density (root mean square) in 45 oxide glasses and dense films.", "g_per_cm3": 6.52}, "thermal_conductivity": {"method": "Calculated by the harmonic theory of Allen and Feldman, in r²SCAN+rVV10 without spin, by our plane-wave PAW DFT code. That relaxed the cell's atoms again at its volume, to 0.003 eV/Å, and found its force constants by perturbation theory, at 500 eV and Γ. They were interpolated to 4×4×4 wavevectors, with the long-ranged forces of the Born charges. A mode's diffusivity sums its couplings to the others by the heat flux, and we gave that sum's delta function a Gaussian's standard deviation of 1 meV, which is four spacings of the lower half of the modes. The modes have Bose–Einstein statistics, and the structure is frozen at every temperature. Anharmonicity, the long free paths of sound waves, any electrons' heat and a film's interfaces are left out.", "known_error": "It usually reads low, and it failed its check on films. For about 55 bulk oxide glasses at room temperature, it gave a median 0.8 of the measured value, and 0.65 to 1.1 for eight in ten. About a quarter of those were measured as diffusivities, which we multiplied by our own heat capacities. For 19 oxide and nitride films the median was 0.8 too, but that range was 0.5 to 1.6, and it predicted the changes between one laboratory's films no better than assuming none. In–Zn and In–Ga–Zn oxides read 0.45 to 0.75, and no oxide of Hf or Zr could be checked. Other temperatures are nearly unchecked, and the cold values can be much lower still, as Si₃N₄'s was at 100 K.", "at_300_k_w_per_m_k": 0.821, "along_x_y_and_z_at_300_k_w_per_m_k": [0.812, 0.85, 0.799], "by_temperature_w_per_m_k": {"100 K": 0.469, "150 K": 0.613, "200 K": 0.71, "250 K": 0.775, "300 K": 0.821, "400 K": 0.875, "500 K": 0.905, "600 K": 0.922}}, "dielectric_response": {"method": "Perturbation theory in r²SCAN+rVV10 by our DFT code, on a shifted 2×2×2 mesh, with the ions' part from the harmonic modes at Γ. One soft mode can dominate that part in a cell.", "known_error": "These weren't themselves checked against measurements. In 356 oxide cells both constants were a median 2% above those of a method in VASP, whose static constant erred by about 25% against measured oxides. That one was 1.6 to 1.8 times too high for five of nine films with much La or Zr, and only 0.4 to 0.6 of the four highest measured constants, those of Nb₂O₅, SrTa₂O₆, LaLuO₃ and a bismuth borate.", "electronic_dielectric_constant": 4.36, "static_dielectric_constant": 16.0, "mean_born_charges_e": {"In": 3.33, "O": -2.1, "Sn": 3.98, "Zn": 2.19}}, "notes_on_the_results": {"remarks": ["1 of the 6 melts showed Bragg peaks at first, and ended amorphous only when cooled again, faster."]}, "run_times": ["r²SCAN+rVV10 relaxation, perturbation theory with a field and Allen–Feldman sums in our DFT code (99 atoms): 679 s on 16 vCPUs (AMD EPYC)."]}